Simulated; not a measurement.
{"series": "The ions of GaF(NH2)ₙ, in the gas", "what_changes": "the number of NH2 ligands, n", "about": "These values are gathered from the members' own records, and the series may have further members that aren't given here. A pair of members is compared in the methods that have both. The methods disagree on it if two put it in opposite orders, each by more than any stated margin, and it's otherwise too close to tell if one is within that margin. Signs are counted likewise. A percentage is null where the mean size is within the margin. Agreement between methods doesn't show that they're right.", "quantities": [{"quantity": "the vertical ionisation energy, in eV", "methods_and_checks": ["Single points in PySCF, in a triple-zeta basis with diffuse functions (quadruple zeta for CCSD(T)), on ωB97X-D3(BJ) structures, with a shared spin–orbit shift and, unless the value is vertical, zero-point energy. A member may never have been made. The check that follows covers only the members that are marked as within it. On 58 measured vertical ionisation energies of main-group molecules (all closed-shell, and mostly halides, hydrides and organics), ωB97M-V is off by a mean of 0.14 eV (1.3%), which passes the limit of 3% that was set beforehand, as do its trends."], "members": [{"member": "GaF", "note": "It's within the check.", "ωB97M-V": 10.69, "PBE0-D3(BJ)": 10.56, "r²SCAN-D4": 10.56, "B2GP-PLYP-D3(BJ)": 10.61, "CCSD(T)": 10.73}, {"member": "GaF(NH2)", "ωB97M-V": 9.13, "PBE0-D3(BJ)": 9.15, "r²SCAN-D4": 9.21, "B2GP-PLYP-D3(BJ)": 9.09, "CCSD(T)": 9.09}], "agreement": {"margin": 0.05, "all methods": {"on_each_member's_sign": {"agree": 2, "disagree": 0}, "on_each_pair's_order": {"agree": 1, "disagree": 0}}, "PBE0-D3(BJ) against ωB97M-V": {"on_each_member's_sign": {"agree": 2, "disagree": 0}, "on_each_pair's_order": {"agree": 1, "disagree": 0}, "mean_difference": -0.055, "mean_absolute_difference_as_percent_of_the_mean_size": 0.8, "mean_absolute_difference_in_changes_between_members_as_percent_of_their_mean_size": 9.6}, "r²SCAN-D4 against ωB97M-V": {"on_each_member's_sign": {"agree": 2, "disagree": 0}, "on_each_pair's_order": {"agree": 1, "disagree": 0}, "mean_difference": -0.025, "mean_absolute_difference_as_percent_of_the_mean_size": 1.1, "mean_absolute_difference_in_changes_between_members_as_percent_of_their_mean_size": 13.5}, "B2GP-PLYP-D3(BJ) against ωB97M-V": {"on_each_member's_sign": {"agree": 2, "disagree": 0}, "on_each_pair's_order": {"agree": 1, "disagree": 0}, "mean_difference": -0.06, "mean_absolute_difference_as_percent_of_the_mean_size": 0.6, "mean_absolute_difference_in_changes_between_members_as_percent_of_their_mean_size": 2.6}, "CCSD(T) against ωB97M-V": {"on_each_member's_sign": {"agree": 2, "disagree": 0}, "on_each_pair's_order": {"agree": 1, "disagree": 0}, "mean_difference": 0.0, "mean_absolute_difference_as_percent_of_the_mean_size": 0.4, "mean_absolute_difference_in_changes_between_members_as_percent_of_their_mean_size": 5.1}}}, {"quantity": "the adiabatic ionisation energy, in eV", "methods_and_checks": ["Single points in PySCF, in a triple-zeta basis with diffuse functions (quadruple zeta for CCSD(T)), on ωB97X-D3(BJ) structures, with a shared spin–orbit shift and, unless the value is vertical, zero-point energy. A member may never have been made. Each ion has the lowest form that any start reached. Other isomers weren't searched for, and may lie lower. The check that follows covers only the members that are marked as within it. On 34 measured adiabatic ionisation energies of main-group molecules (mostly small hydrides, halides and alkyls, and none of Ga, In, Sn or Zn), ωB97M-V is off by a mean of 0.16 eV (1.6%), which passes the limit of 3% that was set beforehand, as do its trends."], "members": [{"member": "GaF", "ωB97M-V": 10.62, "PBE0-D3(BJ)": 10.49, "r²SCAN-D4": 10.48, "B2GP-PLYP-D3(BJ)": 10.51, "CCSD(T)": 10.62}, {"member": "GaF(NH2)", "ωB97M-V": 7.84, "PBE0-D3(BJ)": 7.88, "r²SCAN-D4": 7.99, "B2GP-PLYP-D3(BJ)": 7.84, "CCSD(T)": 7.87}], "agreement": {"margin": 0.05, "all methods": {"on_each_member's_sign": {"agree": 2, "disagree": 0}, "on_each_pair's_order": {"agree": 1, "disagree": 0}}, "PBE0-D3(BJ) against ωB97M-V": {"on_each_member's_sign": {"agree": 2, "disagree": 0}, "on_each_pair's_order": {"agree": 1, "disagree": 0}, "mean_difference": -0.045, "mean_absolute_difference_as_percent_of_the_mean_size": 0.9, "mean_absolute_difference_in_changes_between_members_as_percent_of_their_mean_size": 6.1}, "r²SCAN-D4 against ωB97M-V": {"on_each_member's_sign": {"agree": 2, "disagree": 0}, "on_each_pair's_order": {"agree": 1, "disagree": 0}, "mean_difference": 0.005, "mean_absolute_difference_as_percent_of_the_mean_size": 1.6, "mean_absolute_difference_in_changes_between_members_as_percent_of_their_mean_size": 10.4}, "B2GP-PLYP-D3(BJ) against ωB97M-V": {"on_each_member's_sign": {"agree": 2, "disagree": 0}, "on_each_pair's_order": {"agree": 1, "disagree": 0}, "mean_difference": -0.055, "mean_absolute_difference_as_percent_of_the_mean_size": 0.6, "mean_absolute_difference_in_changes_between_members_as_percent_of_their_mean_size": 4.0}, "CCSD(T) against ωB97M-V": {"on_each_member's_sign": {"agree": 2, "disagree": 0}, "on_each_pair's_order": {"agree": 1, "disagree": 0}, "mean_difference": 0.015, "mean_absolute_difference_as_percent_of_the_mean_size": 0.2, "mean_absolute_difference_in_changes_between_members_as_percent_of_their_mean_size": 1.1}}}, {"quantity": "the peak of the total cross section for ionisation by electrons, in Å²", "methods_and_checks": ["The binary-encounter-Bethe (BEB) model, on PySCF's Hartree–Fock orbitals with its threshold moved to DFT's ionisation energy, or on G₀W₀'s levels from ωB97X-D3(BJ). Both have core potentials beyond Ne. On 13 measured peak cross sections of main-group molecules (etchants, CO2 and halides of Si, Ga, Ge and Sn), BEB on Hartree–Fock's levels is off by a mean of 1.54 Å² (20.6%), and it misses the limits that were set beforehand (20% in values, 50% in their differences, and 85% of those with the right sign). On those 13, BEB on G₀W₀'s levels is off by 22.7%, and misses the limits too. On 7 more (alcohols, oxides of nitrogen and C2H2), which are too few to judge, the two are off by 12.5% and 20.6%, or 16.1% and 19.5% with a rough value for SiMe4."], "members": [{"member": "GaF", "BEB on Hartree–Fock's levels": 3.87, "BEB on G₀W₀'s levels": 4.41}, {"member": "GaF(NH2)", "BEB on Hartree–Fock's levels": 6.18, "BEB on G₀W₀'s levels": 7.02}], "agreement": {"BEB on G₀W₀'s levels against BEB on Hartree–Fock's levels": {"on_each_member's_sign": {"agree": 2, "disagree": 0}, "on_each_pair's_order": {"agree": 1, "disagree": 0}, "mean_difference": 0.69, "mean_absolute_difference_as_percent_of_the_mean_size": 13.7, "mean_absolute_difference_in_changes_between_members_as_percent_of_their_mean_size": 13.0}}}, {"quantity": "the mean static electronic polarisability, in Å³", "methods_and_checks": ["ωB97M-V without its VV10 term, in PySCF, with all electrons in x2c-TZVPPall and diffuse functions. The polarisability is the electronic part alone, from the dipole in small static fields. The check that follows covers only the members that are marked as within it. On 16 measured polarisabilities (of hydrides, halides, three metallocenes and OsO4), ωB97M-V is off by a mean of 0.31 Å³ (3.6%), which passes the limit of 6% that was set beforehand, as do its trends."], "members": [{"member": "GaF", "ωB97M-V": 4.79}, {"member": "GaF(NH2)", "ωB97M-V": 6.22}]}]}